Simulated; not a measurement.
{"formula": "K3Ag2F7", "space_group": "Ccce", "property": "electric field gradients and quadrupole couplings", "method": {"name": "r²SCAN", "program": "dft", "known_error": "In our tests on 74 crystals, 83 quadrupole couplings of various elements lay typically 10% from the measured ones, and within 25% four times in five, though small ones can be far off."}, "notes": ["The gradients are for atoms at rest. Vzz is the tensor's principal value of largest size. A coupling is the size of eQVzz/h, for the isotope's tabulated quadrupole moment Q (Stone, IAEA, INDC(NDS)-0833, 2021). A site's number counts its element's sites in the structure's order."], "caution": "Some of these results are doubtful; see the notes after them.", "values": {"sites": {"K1": {"Vzz_1e21_V_per_m2": 0.06, "asymmetry": 0.05, "Vzz_axis": "along b", "isotope": "39K", "quadrupole_coupling_size_MHz": 0.087, "highest_NQR_line_MHz": 0.044}, "K2": {"Vzz_1e21_V_per_m2": -1.8, "asymmetry": 0.43, "Vzz_axis": "along b (towards a neighbouring F)", "isotope": "39K", "quadrupole_coupling_size_MHz": 2.62, "highest_NQR_line_MHz": 1.35}, "Ag": {"Vzz_1e21_V_per_m2": 0.89, "asymmetry": 0.28}, "F1": {"Vzz_1e21_V_per_m2": 17.3, "asymmetry": 0.0}, "F2": {"Vzz_1e21_V_per_m2": 7.36, "asymmetry": 0.0}, "F3": {"Vzz_1e21_V_per_m2": 13.6, "asymmetry": 0.04}}}, "structure": {"origin_choice": 2, "cell": {"a": 6.115, "b": 21.645, "c": 6.114}, "sites": [["K", "4a", 0, 0.25, 0.25], ["K", "8f", 0, 0.0671, 0.25], ["Ag", "8f", 0, 0.651, 0.25], ["F", "4b", 0, 0.25, 0.75], ["F", "8f", 0, 0.5507, 0.25], ["F", "16i", 0.2357, 0.1542, 0.0138]], "relaxed_in": "r²SCAN", "starting_structure": "a measured one from the Crystallography Open Database"}, "ground_state": {"method": "r²SCAN", "program": "dft", "energy_above_hull_meV_per_atom": 15, "magnetic_order": "none"}, "notes_on_the_results": {"notes": ["At Ag, F1, F2 and F3, a coarser mesh of k-points may change the gradient by up to a quarter, or by 0.04 × 10²¹ V/m² where it is small.", "The remaining notes are on the crystal's structure and ground state.", "By the formula's charges, there are holes on its Ag or its anions, which r²SCAN may spread too far. So the real crystal may have moments or a gap, as most other salts with such holes do in our calculations."]}, "run_times": {"this_property": ["r²SCAN single point with electric field gradients, 2 runs (24 atoms): 15 s (224 k-points) and 30 s (512 k-points) on 16 vCPUs (AMD EPYC)."]}}